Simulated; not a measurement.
{"formula": "Bi2S3", "space_group": "R-3m", "property": "lattice thermal conductivity", "of": {"temperature_K": 300}, "method": {"name": "the phonons' Boltzmann equation with three-phonon, four-phonon and isotope scattering, and wave-like tunnelling between branches, on forces from r²SCAN+rVV10", "program": "The DFT code, phono3py 4.13 and FourPhonon 1.3, with our own scripts for the force constants", "known_error": "In our test of r²SCAN+rVV10 near 300 K on 14 crystals of layers or chains, and none of molecules, it was typically a factor of 1.4 from the measured value, and mostly too high."}, "notes": ["The conductivity is a mean over directions, for the perfect lattice as it is at 0 K, whether or not that survives to this temperature.", "The force constants were fitted to the forces in 114 randomly displaced supercells, with Born charges found by perturbation theory with r²SCAN.", "Across weak bonds the value is the least sure: in three layered crystals, other random supercells moved it by 11 to 24%, and the ratio of the best direction to the worst by up to 37%.", "The strongest bonds set the cubic forces' share, which says little of a loosely held atom.", "The carriers' medians are weighted by the heat that each mode carries, and that of the free path needn't be the product of the other two. These medians follow whichever modes still carry the heat, so more scattering can raise them.", "The carriers' speed along a direction is only its part that way, and the figures that name no direction are of the mean.", "Branches are counted from the lowest at each wavevector.", "The phonons' mesh has 2,601 wavevectors, and a listed mode's share of the heat is that of all its equivalent wavevectors together. The modes nearest Γ also stand for the longer waves that the mesh misses, so their shares, and those of the lowest frequencies, depend on the mesh.", "Tunnelling between branches is in the conductivity, and is left out of the shares of the heat and of the medians.", "Wavevectors q are in the reciprocal axes of the conventional cell.", "The vibrations are calculated without spin–orbit coupling, which can shift them with such heavy atoms.", "The remaining notes are on the crystal's structure and ground state.", "The ground state's two gaps alone don't show whether spin–orbit coupling has inverted the bands.", "Without spin–orbit coupling, the gap in r²SCAN+rVV10 of a compound of Pb, Bi or Po can be far wider than the real one, as it is in PbTe and Bi₂Te₃.", "With spin–orbit coupling a gap in r²SCAN+rVV10 is usually too narrow, unless the bands are inverted, so it needn't be nearer the real one than the gap without."], "caution": "Some of these results are doubtful; see the notes after them.", "values": {"conductivity_W_per_m_K": 2.7, "conductivity_by_axis_W_per_m_K": {"a": 3.6, "b": 3.6, "c": 1.1}, "isotopically_pure_conductivity_W_per_m_K": 2.8, "conductivity_in_100_nm_grains_W_per_m_K": 1.9, "conductivity_by_axis_within_one_100_nm_grain_W_per_m_K": {"a": 2.6, "b": 2.6, "c": 0.56}, "frequency_below_which_heat_is_carried_in_100_nm_grains_cm-1": {"50%": 45, "90%": 162}, "percent_of_heat_by_the_lowest_three_branches_in_100_nm_grains": 57, "lattice_thermal_diffusivity_mm2_per_s": 1.8, "isochoric_heat_capacity_MJ_per_m3_K": 1.5, "heat_carriers": {"median_free_path_nm": 34, "median_speed_km_per_s": 1.7, "median_lifetime_ps": 16, "percent_of_heat_capacity_that_carries_half_the_heat": 1.4}, "heat_carriers_along_the_best_direction": {"median_speed_km_per_s": 1.4, "median_lifetime_ps": 14, "percent_of_heat_capacity_that_carries_half_the_heat": 1.3}, "heat_carriers_along_the_worst_direction": {"median_speed_km_per_s": 1.2, "median_lifetime_ps": 66, "percent_of_heat_capacity_that_carries_half_the_heat": 0.1}, "frequency_below_which_heat_is_carried_cm-1": {"50%": 32, "90%": 143}, "percent_of_heat_by_frequency_cm-1": {"0 to 20": 21, "20 to 40": 40, "40 to 60": 13, "60 to 80": 9, "80 to 100": 3, "100 to 120": 1, "120 to 140": 4, "140 to 160": 3, "160 to 180": 2, "over 180": 5}, "percent_of_heat_by_branch": {"1": 26, "2": 19, "3": 25, "4": 8, "5": 6, "6": 2, "7 to 15": 15}, "modes_that_carry_the_most_heat": [{"branch": 3, "at": "q = (1/17, 0, 0)", "equivalent_wavevectors": 6, "frequency_cm-1": 22, "speed_km_per_s": 3.8, "lifetime_ps": 50, "percent_of_heat": 4.2}, {"branch": 3, "at": "q = (1/17, 0, 1/3)", "equivalent_wavevectors": 6, "frequency_cm-1": 21, "speed_km_per_s": 3.3, "lifetime_ps": 64, "percent_of_heat": 3.3}, {"branch": 3, "at": "q = (0, 0, 1/3)", "equivalent_wavevectors": 2, "frequency_cm-1": 9, "speed_km_per_s": 2.3, "lifetime_ps": 390, "percent_of_heat": 2.8}, {"branch": 1, "at": "q = (1/17, 0, 0)", "equivalent_wavevectors": 6, "frequency_cm-1": 8, "speed_km_per_s": 1.7, "lifetime_ps": 120, "percent_of_heat": 2.2}, {"branch": 3, "at": "q = (0, 1/17, 1/3)", "equivalent_wavevectors": 6, "frequency_cm-1": 25, "speed_km_per_s": 3.5, "lifetime_ps": 37, "percent_of_heat": 2.2}, {"branch": 2, "at": "q = (1/17, 0, 0)", "equivalent_wavevectors": 6, "frequency_cm-1": 13, "speed_km_per_s": 2.2, "lifetime_ps": 68, "percent_of_heat": 2.0}, {"branch": 2, "at": "q = (0, 1/17, 1/3)", "equivalent_wavevectors": 6, "frequency_cm-1": 11, "speed_km_per_s": 2.0, "lifetime_ps": 93, "percent_of_heat": 1.8}, {"branch": 1, "at": "q = (1/17, 1/17, 1/3)", "equivalent_wavevectors": 12, "frequency_cm-1": 15, "speed_km_per_s": 1.7, "lifetime_ps": 60, "percent_of_heat": 1.3}], "heat_capacity_weighted_anharmonic_linewidth_percent_of_frequency": 4.0, "cubic_forces_at_classical_thermal_displacements_percent_of_harmonic": 19, "four_phonon_percent_of_heat_carrying_phonons_scattering": 8, "tunnelling_percent_of_conductivity": 9}, "measured": ["Measured on Bi2S3 (Pnma): thermal conductivity 0.87 W/(m K) (polycrystal, 295 K).", "Measured on Bi2S3 (Pnma): thermal conductivity 2 W/(m K).", "Measured on Bi2S3 (Pnma): thermal conductivity 0.021 W/(cm K).", "Measured on Bi2S3 (Pnma): thermal conductivity 0.92 W/(m K) (polycrystal, 323 K, undoped, spark plasma sintered, total).", "Measured on Bi2S3 (Pnma): thermal conductivity 0.8 W/(m K) (undoped bulk).", "Measured on Bi2S3 (orthorhombic, Pnma): thermal conductivity 0.61 W/(m K) (polycrystal, 298 K, undoped, spark plasma sintered, fine-grained)."], "structure": {"cell": {"a": 4.017, "c": 28.092}, "sites": [["Bi", "6c", 0, 0, 0.3997], ["S", "3a", 0, 0, 0], ["S", "6c", 0, 0, 0.216]], "relaxed_in": "r²SCAN+rVV10", "starting_structure": "a guess, made by putting other elements into another crystal's structure, and relaxing or resizing it with learned potentials"}, "ground_state": {"method": "r²SCAN+rVV10", "program": "dft", "energy_above_hull_meV_per_atom": 33, "magnetic_order": "none"}, "notes_on_the_results": {"notes": ["The conductivity would be 8% higher without four-phonon scattering, and 2% lower in the relaxation-time approximation.", "Our own correction for the longest sound waves, which phono3py's mesh samples poorly, gives 9% of the conductivity.", "The grains' walls are taken to scatter every phonon. The conductivity in grains includes 0.23 W/(m K) of tunnelling, which was calculated again with the walls' scattering added to the modes' widths. The values by axis within one grain include tunnelling.", "Tunnelling isn't calculated again for the mean values without four-phonon scattering and with one isotope of each element, but is held at 0.25 W/(m K).", "By the fitted force constants, the lowest optical mode at Γ is 41 cm⁻¹, moving the atoms mostly perpendicular to c, with 94% of its kinetic energy on Bi; and the lowest mode of the waves that double the cell, at q = (0, 0, 3/2), is 17 cm⁻¹, moving the atoms mostly perpendicular to c, with 87% of its kinetic energy on Bi and 13% on S. Under 40 cm⁻¹ the fit can be off by tens of cm⁻¹, and can hide a weak instability. A mode can be low because its atoms are heavy, so these shares needn't show which atom is held most loosely.", "A separate calculation of its harmonic spectrum, by frozen waves, found no imaginary mode at its own wavevectors.", "The remaining notes are on the crystal's structure and ground state.", "The crystal lies 33 meV per atom above another structure of this formula, a measured one (COD 9003474) in space group Pnma."]}, "run_times": {"this_property": ["Drawing of randomly displaced supercells: 1 s on 4 vCPUs (AMD EPYC).", "r²SCAN+rVV10 single point, 70 runs: from 6 s (30 atoms, 2×2×2 k-mesh) to 21 s (30 atoms, 36 k-points) on 16 vCPUs, summing to 11 min.", "r²SCAN+rVV10 single point, 48 runs: from 10 s (20 atoms, 2×2×2 k-mesh) to 19 s (25 atoms, 8 k-points) on 4 vCPUs (AMD EPYC), summing to 12 min.", "r²SCAN DFPT permittivity and Born charges with their ground state (5 atoms, 242 k-points, 675-point k-mesh for the density and further k-points of its own for the field's response): 23 s on 16 vCPUs (AMD EPYC).", "phono3py and FourPhonon, phonon Boltzmann transport with three-phonon scattering and randomly sampled four-phonon processes, after a fit of force constants to given forces (5 atoms, 2,601 three-phonon q-points): 3.9 min on 16 vCPUs (AMD EPYC).", "Together these used 4.9 vCPU-hours."]}}